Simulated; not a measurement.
{"formula": "Zn2Al2Sn", "space_group": "I4/mmm", "property": "optical response and colour of a metal", "method": {"name": "r²SCAN", "program": "dft", "known_error": "In our tests on 21 metals, its reflectance near 633 nm missed the measured one by 4 percentage points in the median, but by 19 to 28 in copper, TiN and AuAl₂, and in an earlier test by 38 in VN."}, "notes": ["The spectrum is that of independent particles, without local fields or spin–orbit coupling. The free electrons' damping isn't calculated, but taken as 0.1 eV. The transitions between bands are smeared by 0.1 eV, and their lifetimes, which would smooth peaks and dips, are left out.", "A reflectance is a flat surface's at normal incidence, and the colour is that of its mirror reflection in daylight. They and ε are means over polarisations. The film is free-standing and has that mean ε, and the sunlight is AM1.5G. The sphere is far smaller than the wavelength, and a value for a range is a mean over photon energy. The dip is the lowest clear local minimum from 390 to 750 nm, and its place is only rough.", "The lowest plasmon is taken as the first energy at which ε₁ rises through zero with an ε₂ under 2, or under 5 if that zero is sharp. The strongest peak of energy loss can lie far higher. Over 8 eV ε₁ often grazes zero, so the plasmon can be many eV wide, and another zero could have counted. Its energy hasn't been tested against measurement.", "The remaining notes are on the crystal's structure and ground state.", "r²SCAN puts grey tin, the reference for Sn, about 0.1 eV per atom too far below white tin, the metal (against the real difference in Mehl et al., arXiv:2010.07168). So a metal's formation energy can be about 0.1 eV too high for each Sn atom, as our fit to measured intermetallics also finds, with a wide scatter. That changes its energy above the hull only where elemental Sn is a competing phase."], "structure": {"cell": {"a": 4.013, "c": 11.501}, "sites": [["Zn", "4e", 0, 0, 0.3945], ["Al", "4d", 0, 0.5, 0.25], ["Sn", "2a", 0, 0, 0]], "relaxed_in": "r²SCAN", "starting_structure": "a calculated one from the Open Quantum Materials Database"}, "values": {"unscreened_plasma_energy_of_free_electrons_eV": 8.72, "least_unscreened_plasma_energy_over_polarisations_eV": 7.61, "polarisation_of_plasmon_and_onset": "across c", "lowest_plasmon_eV": 13.5, "interband_onset_eV": null, "reflectance_percent": {"450 nm": 83, "550 nm": 83, "633 nm": 81, "650 nm": 81}, "permittivity_at_633_nm": {"ε1": -38, "ε2": 39}, "dip_in_reflectance": {"wavelength_nm": 740, "reflectance_percent": 76}, "interband_ε2": {"0.5 eV": 110, "0.75 eV": 82, "1 eV": 55, "1.25 eV": 49, "1.5 eV": 44, "2 eV": 36, "3 eV": 11, "5 eV": 1.9}, "plasmonic_quality_−ε1/ε2_at_633_nm": 0.97, "colour_CIELAB": {"L*": 93, "a*": 0, "b*": 0, "C*": 1}, "sunlight_absorbed_by_an_opaque_piece_percent": 17, "daylight_through_a_10_nm_film_percent": 9, "width_of_hyperbolic_range_eV": 0.0, "absorption_of_a_small_sphere_in_water_um2_per_um3": {"400 to 700 nm": 5.0, "700 to 1350 nm": 1.9}, "mean_interband_ε2_from_800_to_2500_nm": 65}, "ground_state": {"method": "r²SCAN", "program": "dft", "energy_above_hull_meV_per_atom": 135, "magnetic_order": "none"}, "notes_on_the_results": {"notes": ["The free electrons' plasma energy is 8.72 eV (9.2 across c and 7.6 along c). The plasmon is given for light polarised across c, where the crystal conducts best. With the transitions between bands, the lowest plasmon lies at 13.50 eV, where that polarisation's ε₁ rises through zero and ε₂, with the free electrons' part, is 0.29.", "Up to 8 eV, the mean ε₂ of the transitions between bands has a local peak of 111 at 0.5 eV. For light polarised across c, the ε₂ of the transitions between bands is already over 1 at 0.3 eV, the lowest energy that is looked at, so no onset is given. A clear window, in which it stays under 1 just above the plasmon, is looked for only where the plasmon lies under 5 eV.", "The absorption of a small sphere of it in water has no strong, clear peak between 0.5 and 5 eV, but rises to 47 μm² per μm³ by 5 eV. The sphere's plasmon needs ε₁ near −3.5 and a small ε₂."]}, "run_times": {"this_property": ["r²SCAN single point with independent-particle optics (5 atoms, 800 k-points, 400-point k-mesh for the optics, 53 bands, k·p interpolation between the k-points): 53 s on 4 vCPUs (Intel Xeon)."]}}